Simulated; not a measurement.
{"formula": "TiPtSn", "space_group": "F-43m", "property": "relaxed structure and ground state", "method": {"name": "OFR2", "program": "VASP 6.6.1", "in_general": "The crystal is relaxed with density functional theory in VASP, a plane-wave PAW code, using OFR2, a meta-GGA functional that takes the density's Laplacian in place of the orbitals' kinetic energy, with spin. DFT starts from a learned potential's guess (PET-MAD or PET-OMat) where that lies near the starting structure, and from the starting structure too where the guess goes far. A few collinear magnetic orders are tried wherever a moment survives, and the relaxation keeps the starting symmetry unless such an order lowers it. All this is at 0 K, for perfectly ordered crystals, without zero-point energy, spin–orbit coupling, a Hubbard U or long-range dispersion forces. VASP gives the energies, forces and stresses, and our own optimiser moves the atoms and the cell, with the stress corrected for the finite cutoff. In our tests 14 of 17 magnets with up to four atoms gave a result, for 4 to 38 core-hours each, and most larger ones hadn't after three hours on 16 CPUs. Its stress missed its energy's slope by enough to move the volumes of elemental H, Mn and Fe by 4 to 5%, and its forces on Zr were noisy by up to 0.08 eV/Å. Two elements that it doesn't take here converged in it to energies that seem too low by over 0.1 eV per atom, and a compound could do the same.", "caveats": ["In our tests this functional took one or more elements, which it isn't run on, to energies that seem too low by over 0.1 eV per atom. A compound could do the same."]}, "values": {"volume_Å3_per_atom": 19.47, "density_g_per_cm3": 10.28, "formation_energy_eV_per_atom": -0.9, "band_gap_eV": 0.92, "least_direct_gap_eV": 1.61, "magnetic_order": "none"}, "structure": {"cell": {"a": 6.159}, "sites": [["Ti", "4a", 0, 0, 0], ["Pt", "4c", 0.25, 0.25, 0.25], ["Sn", "4b", 0.5, 0.5, 0.5]], "relaxed_in": "OFR2", "starting_structure": "a measured one from the Crystallography Open Database", "before_relaxation": {"space_group": "F-43m", "cell": {"a": 6.16}, "sites": [["Ti", "4a", 0, 0, 0], ["Pt", "4c", 0.25, 0.25, 0.25], ["Sn", "4b", 0.5, 0.5, 0.5]]}}, "measured": ["Measured at an unlisted temperature: a = 6.160 Å (Palstra et al., Journal of Magnetism and Magnetic Materials 67, 331, 1987; COD 1522660). The relaxed volume is 0.1% smaller."], "notes_on_the_results": {"notes": ["Relaxed TiPtSn: space group F-43m, 3 atoms in the primitive cell, 19.47 Å³ per atom, 10.28 g/cm³", "Neighbours: Ti has 4 Pt at 2.67 Å and 6 Sn at 3.08 Å. Pt has 4 Sn at 2.67 Å and 4 Ti at 2.67 Å. Sn has 4 Pt at 2.67 Å and 6 Ti at 3.08 Å.", "Formation energy: −0.900 eV per atom, from hcp Ti (space group P6_3/mmc), fcc Pt (space group Fm-3m) and grey Sn (space group Fd-3m).", "Magnetism: no moments survive from a start with parallel spins.", "Band gap (OFR2): 0.92 eV, indirect, from Γ to X. The least direct gap is 1.61 eV, at a point near k = (0.29, 0.29, 0). Here k is in the reciprocal axes of the conventional cell."]}, "run_times": {"this_calculation": ["VASP, OFR2 single point, 3 runs (3 atoms): from 51 s (5×5×5 k-mesh, spin-polarised, light settings) to 2.5 min (8×8×8 k-mesh) on 4 vCPUs, summing to 4.5 min.", "The learned potential PET-OMat, finite-difference Hessian to precondition DFT's relaxation (3 atoms): 12 s on 4 vCPUs (AMD EPYC).", "VASP, OFR2 relaxation (3 atoms, 6×6×6 k-mesh, 3 steps): 3.0 min on 4 vCPUs (AMD EPYC).", "VASP, OFR2 single point with band energies (3 atoms, 7×7×7 k-mesh, bands at 96 k-points): 6.6 min on 4 vCPUs (AMD EPYC).", "Together these used 57 vCPU-minutes."]}}